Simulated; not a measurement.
{"formula": "ScB12", "space_group": "Fm-3m", "property": "core-level shift in X-ray photoemission", "of": {"line": "B 1s", "reference": "ZrB₂, in space group 191"}, "method": {"name": "r²SCAN without spin–orbit coupling, with a core electron lifted to the Fermi level on one atom in a supercell of 104 atoms, and the valence electrons relaxed (ΔSCF). Our own script subtracts the reference crystal's result", "program": "VASP 6.6.1", "known_error": "In our tests on 43 lines of metals it missed the measured shifts by 0.3 eV on average, and Pd's and Pt's in intermetallics were about 0.6 too high."}, "notes": ["A positive shift is a higher binding energy than the reference's. The initial-state part is from the level's depth in the ground state, and the screening part is positive where the hole is screened less well than in the reference. Satellites, vibrations and surfaces are left out.", "The level's depth is from the crystal's own cell, and the screening part from two runs of the supercell with the same settings, with the hole and without. There the hole's atom is a species of its own, and the others may have softer PAW files.", "The reference was calculated at its measured structure."], "values": {"binding_energy_from_the_fermi_level_eV": 187.01, "binding_energy_shift_eV": -0.89, "initial_state_part_eV": -1.01, "screening_part_eV": 0.11, "counted_from": "the Fermi level", "reference_counted_from": "the Fermi level"}, "structure": {"cell": {"a": 7.4}, "sites": [["Sc", "4a", 0, 0, 0], ["B", "48i", 0.5, 0.1693, 0.1693]], "relaxed_in": "r²SCAN", "starting_structure": "a measured one from the Crystallography Open Database"}, "ground_state": {"method": "r²SCAN", "program": "our DFT code", "energy_above_hull_meV_per_atom": 0, "magnetic_order": "none"}, "run_times": {"this_property": ["VASP, r²SCAN ground state with its core levels, 2 runs: 27 s (13 atoms, 1,024 k-points) and 29 s (3 atoms, 8,379 k-points) on 16 vCPUs.", "VASP, r²SCAN ΔSCF core-level binding energy from a ground state and a core-hole run, 2 runs: 4.1 min (104 atoms, 3×3×3 k-mesh) and 12 min (81 atoms, 48 k-points) on 16 vCPUs (AMD EPYC).", "Together these used 4.7 vCPU-hours.", "Its runs, timed or not, include those on its reference."]}}